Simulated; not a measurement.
{"formula": "CuZn(SO4)2", "space_group": "P2_1/c", "property": "lattice thermal conductivity", "of": {"temperature_K": 600}, "method": {"name": "the phonons' Boltzmann equation with three-phonon, four-phonon and isotope scattering but none by spins, and wave-like tunnelling between branches, on forces from r²SCAN", "program": "The DFT code, phono3py 4.13 and FourPhonon 1.3, with our own scripts for the force constants", "known_error": "In our test of r²SCAN near 300 K on 7 crystals with such strongly damped phonons, it was typically a factor of 1.4 from the measured value, and mostly too low. None of those was a metal or a magnet, or held hydrogen."}, "notes": ["The crystal is taken as perfectly ordered, and any mixing of its elements on one kind of site, as in a solid solution, would usually lower the conductivity, and greatly if their masses differ widely.", "The conductivity is a mean over directions, for the perfect lattice as it is at 0 K, whether or not that survives to this temperature.", "The force constants were fitted to the forces in 70 randomly displaced supercells, with Born charges found by perturbation theory with PBEsol+U, on the crystal as relaxed in that, with a U of 7 eV on Cu.", "The forces are those of the antiferromagnetic state that was calculated, at 0 K. Heat that the spins carry is left out, and so is their scattering of phonons. That scattering would lower the lattice's part, above all where the spins are disordered. In our test at 300 K, MnF₂, MnO and MnTe, and NiO and Fe₂O₃ with a U, came out at 0.7 to 1.4 times their measured conductivities, but Cr₂O₃ at 3.4 times.", "The strongest bonds set the cubic forces' share, which says little of a loosely held atom.", "The carriers' medians are weighted by the heat that each mode carries, and that of the free path needn't be the product of the other two. These medians follow whichever modes still carry the heat, so more scattering can raise them.", "Branches are counted from the lowest at each wavevector.", "The phonons' mesh has 225 wavevectors, and a listed mode's share of the heat is that of all its equivalent wavevectors together. The modes nearest Γ also stand for the longer waves that the mesh misses, so their shares, and those of the lowest frequencies, depend on the mesh. The four-phonon rates are sampled at random, so the lifetime and share of a mode that is scattered mostly that way can be far off.", "Tunnelling between branches is in the conductivity, and is left out of the shares of the heat and of the medians.", "An element's sites are numbered in the order in which the structure lists them.", "The heat capacity and the diffusivity too are the vibrations' alone.", "Wavevectors q are in the reciprocal axes of the conventional cell.", "The remaining notes are on the crystal's structure and ground state.", "r²SCAN can choose the wrong magnetic order, or give one to a crystal that really has none."], "caution": "Some of these results are doubtful; see the notes after them.", "structure": {"cell": {"a": 4.84, "b": 8.463, "c": 7.94, "beta": 122.04}, "sites": [["Cu", "2a", 0, 0, 0], ["Zn", "2d", 0.5, 0, 0.5], ["S", "4e", 0.1871, 0.1825, 0.7262], ["O", "4e", 0.124, 0.6364, 0.9496], ["O", "4e", 0.1844, 0.1385, 0.2404], ["O", "4e", 0.2354, 0.122, 0.9141], ["O", "4e", 0.4643, 0.1324, 0.7119]], "relaxed_in": "r²SCAN", "starting_structure": "a guess, made by putting other elements into another crystal's structure, and relaxing or resizing it with learned potentials"}, "values": {"conductivity_W_per_m_K": 1.6, "conductivity_by_axis_W_per_m_K": {"a": 1.5, "b": 1.8, "c": 1.7}, "principal_conductivities_W_per_m_K": [1.2, 1.8, 1.8], "isotopically_pure_conductivity_W_per_m_K": 1.6, "conductivity_in_100_nm_grains_W_per_m_K": 1.5, "conductivity_by_axis_within_one_100_nm_grain_W_per_m_K": {"a": 1.4, "b": 1.6, "c": 1.6}, "frequency_below_which_heat_is_carried_in_100_nm_grains_cm-1": {"50%": 68, "90%": 279}, "percent_of_heat_by_the_lowest_three_branches_in_100_nm_grains": 59, "lattice_thermal_diffusivity_mm2_per_s": 0.5, "isochoric_heat_capacity_MJ_per_m3_K": 3.1, "heat_carriers": {"median_free_path_nm": 5.2, "median_speed_km_per_s": 2.7, "median_lifetime_ps": 1.9, "percent_of_heat_capacity_that_carries_half_the_heat": 0.8}, "frequency_below_which_heat_is_carried_cm-1": {"50%": 59, "90%": 252}, "percent_of_heat_by_frequency_cm-1": {"0 to 100": 70, "100 to 200": 17, "200 to 300": 5, "300 to 400": 1, "400 to 500": 1, "500 to 600": 0, "600 to 700": 0, "700 to 800": 0, "800 to 900": 0, "900 to 1000": 1, "over 1000": 5}, "percent_of_heat_by_branch": {"1": 21, "2": 23, "3": 19, "4": 5, "5": 2, "6": 3, "7 to 72": 28}, "modes_that_carry_the_most_heat": [{"branch": 3, "at": "q = (0, 1/5, 0)", "equivalent_wavevectors": 2, "frequency_cm-1": 51, "speed_km_per_s": 6.2, "lifetime_ps": 5.3, "percent_of_heat": 4.8}, {"branch": 2, "at": "q = (0, 1/5, 0)", "equivalent_wavevectors": 2, "frequency_cm-1": 27, "speed_km_per_s": 3.2, "lifetime_ps": 14, "percent_of_heat": 3.5}, {"branch": 3, "at": "q = (1/9, 0, 0)", "equivalent_wavevectors": 2, "frequency_cm-1": 41, "speed_km_per_s": 4.3, "lifetime_ps": 5.7, "percent_of_heat": 2.8}, {"branch": 3, "at": "q = (1/9, 0, −1/5)", "equivalent_wavevectors": 2, "frequency_cm-1": 55, "speed_km_per_s": 5.7, "lifetime_ps": 3.0, "percent_of_heat": 2.6}, {"branch": 3, "at": "q = (0, 0, 1/5)", "equivalent_wavevectors": 2, "frequency_cm-1": 51, "speed_km_per_s": 5.1, "lifetime_ps": 3.5, "percent_of_heat": 2.5}, {"branch": 1, "at": "q = (1/9, 0, −1/5)", "equivalent_wavevectors": 2, "frequency_cm-1": 27, "speed_km_per_s": 2.8, "lifetime_ps": 11, "percent_of_heat": 2.4}, {"branch": 2, "at": "q = (1/9, 0, 0)", "equivalent_wavevectors": 2, "frequency_cm-1": 31, "speed_km_per_s": 3.3, "lifetime_ps": 7.9, "percent_of_heat": 2.2}, {"branch": 2, "at": "q = (0, 1/5, 1/5)", "equivalent_wavevectors": 4, "frequency_cm-1": 42, "speed_km_per_s": 3.1, "lifetime_ps": 5.1, "percent_of_heat": 2.2}], "heat_capacity_weighted_anharmonic_linewidth_percent_of_frequency": 5.9, "cubic_forces_at_classical_thermal_displacements_percent_of_harmonic": 18, "four_phonon_percent_of_heat_carrying_phonons_scattering": 24, "tunnelling_percent_of_conductivity": 38}, "ground_state": {"method": "r²SCAN", "program": "dft", "energy_above_hull_meV_per_atom": 0, "magnetic_order": "antiferromagnetic"}, "notes_on_the_results": {"notes": ["The direction of the lowest principal value lies 14° from the normal to b and c.", "The conductivity would be 24% higher without four-phonon scattering, and unchanged in the relaxation-time approximation.", "Our own correction for the longest sound waves, which phono3py's mesh samples poorly, gives 10% of the conductivity.", "The grains' walls are taken to scatter every phonon. The conductivity in grains includes 0.60 W/(m K) of tunnelling, which was calculated again with the walls' scattering added to the modes' widths. The values by axis within one grain include tunnelling.", "Tunnelling isn't calculated again for the mean values without four-phonon scattering and with one isotope of each element, but is held at 0.60 W/(m K).", "By the fitted force constants, the lowest optical mode at Γ is 73 cm⁻¹, moving the atoms mostly along a, with 54% of its kinetic energy on Cu and 34% on O (14% on O3 and 13% on O4); and the lowest mode of the waves that double the cell, at q = (0, 1/2, 0), is 56 cm⁻¹, with 39% of its kinetic energy on O (12% on O3 and 11% on O4), 31% on Cu, 16% on S and 14% on Zn. A mode can be low because its atoms are heavy, so these shares needn't show which atom is held most loosely.", "At 600 K its phonons are strongly damped. Heat then also shifts their frequencies, which is left out, and can change the value by a third or more.", "A separate calculation of its harmonic spectrum, by frozen waves, found no imaginary mode at its own wavevectors.", "The remaining notes are on the crystal's structure and ground state.", "Without a U, the gap in r²SCAN of a compound with moments on an open d shell can be several times too narrow."]}, "run_times": {"this_property": ["Drawing of randomly displaced supercells: 3 s on 4 vCPUs (AMD EPYC).", "r²SCAN single point, 74 runs (spin-polarised): from 12 s (72 atoms, 2×2×2 k-mesh) to 67 s (120 atoms, 12 k-points) on 16 vCPUs (AMD EPYC), summing to 40 min.", "PBEsol+U single point, 4 runs (24 atoms, spin-polarised): from 15 s (24 k-points, light settings) to 23 s (36 k-points) on 4 vCPUs (AMD EPYC), summing to 75 s.", "PBEsol+U single point (24 atoms, 144 k-points, spin-polarised): 18 s on 16 vCPUs (AMD EPYC).", "PBEsol+U search for the lowest filling of the orbitals, 2 runs (24 atoms, 12 k-points, spin-polarised, light settings): 12 to 19 s each on 4 vCPUs (AMD EPYC).", "PBEsol+U relaxation (24 atoms, 36 k-points, spin-polarised, 8 steps): 21 s on 16 vCPUs (AMD EPYC).", "PBEsol+U single point with band energies, 3 runs (24 atoms, 144 k-points, spin-polarised): from 26 s (bands at 17 k-points) to 37 s (bands at 102 k-points) on 16 vCPUs (AMD EPYC), summing to 92 s.", "PBEsol+U DFPT permittivity and Born charges with their ground state (24 atoms, 60 k-points, further k-points of its own for the field's response, spin-polarised): 71 s on 16 vCPUs (AMD EPYC).", "phono3py and FourPhonon, phonon Boltzmann transport with three-phonon scattering and randomly sampled four-phonon processes, after a fit of force constants to given forces (24 atoms, 225 three-phonon q-points): 7.0 min on 16 vCPUs (AMD EPYC).", "Together these used 13 vCPU-hours."]}}